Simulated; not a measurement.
{"formula": "Li7USe6", "space_group": "R3", "property": "Bader charges", "method": {"name": "r²SCAN, with Bader's analysis of the density", "program": "our DFT code", "known_error": "In our tests on over 100 crystals, our DFT code's and VASP's mean charges of an element differed by 0.01 e in the median, and by about 0.3 e at most, in perchlorates, where our DFT code's match a calculation with all the electrons."}, "notes": ["A Bader charge is not an oxidation state: in a salt it's usually smaller, and in an alloy it also counts how the atoms share the space.", "Our own script averages the atoms' charges, and gives any maximum of the density on a bond between two like atoms of a non-metal or metalloid to those atoms.", "The values leave out spin–orbit coupling.", "The remaining notes are on the crystal's structure and ground state.", "A partly filled 5f shell has several states in r²SCAN, and a calculation can end in one that is up to 0.1 eV per atom above the lowest, with another gap and another ranking of the magnetic orders.", "The ground state's moments on uranium are the spins alone, without the orbital moments that spin–orbit coupling brings. The real moments on uranium, and their order, may be quite different, or they may vanish.", "r²SCAN puts the filled 5f levels of uranium too high and the empty ones too low, so the real gap may be much wider than r²SCAN's.", "With spin–orbit coupling a gap in r²SCAN is usually too narrow, so it needn't be nearer the real one than the gap without.", "r²SCAN can choose the wrong magnetic order, or give one to a crystal that really has none."], "caution": "The crystal's structure or ground state is in some doubt; see the notes after the results.", "values": {"mean_charges_e": {"Li": 0.88, "U": 2.03, "Se": -1.37}, "mean_basin_volumes_Å3": {"Li": 3.9, "U": 19.5, "Se": 42.0}}, "structure": {"cell": {"a": 7.283, "c": 19.572}, "sites": [["Li", "3a", 0, 0, 0], ["Li", "9b", 0.004, 0.7051, 0.5532], ["Li", "9b", 0.0072, 0.3638, 0.4567], ["U", "3a", 0, 0, 0.3383], ["Se", "9b", 0.0288, 0.6746, 0.0861], ["Se", "9b", 0.0357, 0.3415, 0.9238]], "relaxed_in": "r²SCAN", "starting_structure": "a calculated one from the Alexandria database"}, "ground_state": {"method": "r²SCAN", "program": "our DFT code", "energy_above_hull_meV_per_atom": 21, "magnetic_order": "antiferromagnetic"}, "notes_on_the_results": {"notes": ["The remaining notes are on the crystal's structure and ground state.", "The ground state's band edges weren't searched for again with spin–orbit coupling, so its gap with that may be too wide."]}, "run_times": {"this_property": ["Our DFT code, r²SCAN single point with Bader charges (28 atoms, 64 k-points, spin-polarised): 52 s on 16 vCPUs (AMD EPYC)."]}}